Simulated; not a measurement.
{"material": "amorphous SiO₂/largely crystalline HfO₂ with an oxide layer of 75% P and 25% Sr", "family": "dipole layers between amorphous silica and largely crystalline hafnia", "design": {"dopant": "Sr", "codopant": "P", "share": 75}, "added_cations_1e14_per_cm2": {"P": 5.44, "Sr": 1.81}, "method": "Learned potentials made this structure. NEP89 quenched the two films, and PET-MAD relaxed them, and then, with every mass set to 25 u, melted the middle of the stack at 5000 K, held it at 3200 K for 4.5 ps, cooled it to 1400 K in 9 ps and then to 100 K, and relaxed it. r²SCAN in our DFT code at 500 eV (PAW, Γ point, dipole correction) then relaxed it for up to 12 steps, towards 0.12 eV/Å. Atoms tagged 0 stayed where the potentials put them, and those tagged 2 moved as one body. The undoped stacks' and crystalline oxides' values were calculated beforehand in our DFT code, with the same PAW files. A threshold shift is the vacuum step of a blank, which is the same stack with a layer of HfO₂, less this stack's. In trials with P alone, no chain of bonds joined the silica to the hafnia in 3 of 16 cells. The shift of such a cell is that of two separate faces with the oxide between them, and not of a bonded gate stack.", "check_against_measurements": {"summary": "This method missed its check against measured shifts twice. At first, against the stack with no layer, only three of La, Al, Y, Mg and Sc had the right sign, where four were asked. The blank was brought in after that, and Ti, Ta, Sr and three lanthanides were tried, the last with Y standing in for them in the melt. Differences between layers were then 0.32 V off (root mean square), where 0.25 was allowed and predicting no change gives 0.44. Against the blank, ten of the 11 shifts were too negative, and two of the three measured as positive weren't reproduced. The most negative shift was about twice the largest reported for it, and for the four new elements with negative measured shifts, differences were no better than predicting none. So the check supports a large change's direction, and not its size. Most measured doses are unknown, and two values are inferred from abstracts. The other elements, and the gap, thickness and energy, are unchecked.", "properties": {"threshold shift": {"bar": "missed, with differences between layers 0.32 V off, where 0.25 was allowed and predicting no change gives 0.44, and two of three measured positive shifts not reproduced", "least_change_taken_as_resolved": "0.75 V"}}}, "limits": "There is no silicon channel, gate metal or fixed charge, and the layer was put at the interface by hand. The potentials have no explicit long-range electrostatics. PET-MAD's energies favour large dipoles more than r²SCAN's do, so it probably exaggerates differences between layers. The slab's free faces can set its gap. The melt's height is fixed by an assumed volume for each oxide, which the added thickness mostly repeats.", "zero_of_the_shifts": "The blank only adds HfO₂ to HfO₂, which should shift nothing, yet its vacuum step lies 0.26 ± 0.05 V from that of the stack with no layer, for an unknown cause. So the zero of these shifts is unsure by about that much, and those from the blank were mostly more negative than the measured ones.", "cells": 126, "threshold_shift_V": {"mean": -0.526, "standard_error": 0.096}, "added_thickness_angstrom": {"mean": 3.506, "standard_error": 0.03}, "slab_gap_r2SCAN_plus_HSE06_opening_eV": {"mean": 4.726, "standard_error": 0.074}, "energy_per_cation_from_crystalline_oxide_eV": {"mean": -1.205, "standard_error": 0.03}, "single_cells_shifts_V": [-1.6, 0.47, -1.55, -0.34, -0.77, 0.89, 0.65, -1.23, -1.8, 0.81, -0.15, 0.11, -0.34, -0.14, 1.8, -0.49, -0.8, -0.34, 0.73, 0.33, -2.75, -0.24, 0.31, 0.6, -0.02, 0.17, -0.67, -0.1, -0.96, -1.39, -0.09, -1.21, -2.21, -1.75, 0.36, -1.35, -0.99, 0.52, -2.31, -0.65, 0.73, -2.4, -0.13, -0.83, -0.72, 2.08, 0.24, -1.78, 1.01, -1.63, -0.88, -1.74, -0.74, -1.36, 0.44, -2.07, -1.05, 1.33, 0.68, -1.16, -0.8, 0.39, -0.0, -1.1, -0.04, 0.64, -0.54, 0.59, -2.01, -0.92, 0.36, 0.33, -1.45, -2.5, -1.18, 0.69, -1.45, -0.43, -0.14, -1.46, 1.11, -1.01, -0.55, -0.44, -1.09, -2.3, 1.1, -0.66, -1.74, 0.4, -0.74, 0.13, 0.94, -3.07, -0.93, -1.68, -0.68, -0.55, -0.71, -1.64, 0.11, 1.05, -0.78, 1.17, -0.87, -2.01, -0.16, -0.79, -0.52, -3.37, 0.69, -1.28, -0.35, -0.76, 1.43, -1.78, 0.44, 0.5, 0.91, -2.63, -0.3, 0.26, -0.34, -1.76, -0.28, -1.3], "report": "Means over 126 cells, each ± its standard error. Learned potentials melted, quenched and relaxed them, and r²SCAN relaxed their middles further.\nLeft out: 1 because the gap was under 0.2 eV; 1 because an atom of the melt reached an outer face.\nThreshold shift from the blank: −0.53 ± 0.10 V. Single cells scatter by 1.07 V, with quartiles of −1.27, −0.54 and +0.33 V.\nThat is a dipole of −0.19 ± 0.03 D for each added cation, counted positive where the hafnia's side is positive.\nFrom the stack with no layer, the shift would be −0.26 ± 0.10 V. The check against measurements didn't settle which zero is better.\nFormal ionic charges on the same atoms, with no electronic screening, would give −0.98 ± 0.36 V from the blank.\nIn 4 of the cells, HSE06 at fixed atoms moves the shift by −0.05 ± 0.01 V. That isn't included.\nNo measured shift was compared for P.\nMeasured with Sr alone, in other stacks: the most negative of five caps of unknown dose (Kirsch et al., Applied Physics Letters, 2008), whose shifts were 0.25 to 0.6 V in size (Sivasubramani et al., VLSI Symposium 2007).\nP: effective coordination number 3.9, with P–O bonds of 1.54 Å. Of its oxygens, 15% also bind Si and 57% Hf. Its depths have a standard deviation of 1.7 Å.\nSr: effective coordination number 5.0, with Sr–O bonds of 2.52 Å. Of its oxygens, 19% also bind Si and 42% Hf. Its depths have a standard deviation of 1.3 Å.\nAgainst the stack with no layer, Si–O–Si bridges change by +1.8 ± 0.2 a cell, and oxygens on just one Si by −3.4 ± 0.3. Against the blank, whose HfO₂ itself opens about two bridges, they change by +3.9 ± 0.2 and −7.5 ± 0.3.\nCells with an O–O bond: 1.\nThickness added to the stack with no layer: +3.51 ± 0.03 Å. The melt was held 3.46 Å taller, by an assumed 47.8 Å³ for each added cation with its oxygen, so this thickness mostly repeats an input.\nGap of the whole slab: 4.73 ± 0.07 eV, against 5.10 in the blank. It is r²SCAN's mean of 3.70 eV, plus the 1.02 eV that HSE06 adds in 4 of the cells.\nIn r²SCAN the highest filled state lies 94% on O, with 27% in the two unmelted outer layers. In r²SCAN the lowest empty state lies 47% on Hf, 46% on O, 6% on Si, with 73% in the two unmelted outer layers. A state's shares are as our DFT code divides it among the atoms, and another division would give other shares.\nEnergy to take in a cation from P₂O₅ (space group 62, relaxed in r²SCAN in VASP) and SrO (space group 225, relaxed in r²SCAN in VASP): −1.21 ± 0.03 eV. It includes what the fast quench leaves in the glass.\nIn trials with P alone, no chain of bonds joined the silica to the hafnia in 3 of 16 cells. The shift of such a cell is that of two separate faces with the oxide between them, and not of a bonded gate stack.\nr²SCAN's root mean square force on the melted atoms was 0.24 eV/Å before it relaxed them. The largest force left in a cell has a median of 0.10 eV/Å, and is at most 2.16.", "run_times": ["melt and quench of 2 cells with the learned potential PET-MAD, 64 runs (169 atoms): 3,320 to 8,867 s each on 4 vCPUs (AMD EPYC).", "r²SCAN relaxation in our DFT code, 127 runs (169 atoms): 142 to 1,340 s each on 16 vCPUs (AMD EPYC, Intel Xeon).", "HSE06 single point in our DFT code, 4 runs (169 atoms): 420 to 1,516 s each on 16 vCPUs (AMD EPYC, Intel Xeon)."]}